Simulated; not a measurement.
{"formula": "CuIn5S8", "space_group": "F-43m", "property": "surface energy and band edges", "of": {"face": "(1 1 1)", "terminations": ["half a plane of S, with In at 0.83 Å beneath it as cut", "half a plane of S, with 3 In at 1.54 Å beneath it as cut"]}, "method": {"name": "r²SCAN on a slab", "program": "dft"}, "notes": ["The cut leaves half of one plane on each side, and a face that ends in a whole plane can have very different values.", "The cut breaks 12.0 In–S (2.49 to 2.66 Å) and 2.0 Cu–S (2.36 Å) bonds per nm², for the two new faces together.", "The slab's two sides differ, so its energy and stress are their means, and any pair of numbers is in the order of the terminations.", "The slab is bare and stoichiometric. A learned potential (PET-OMat) chose its cut.", "The remaining notes are on the crystal's structure and ground state.", "r²SCAN puts Cu's and Ag's filled d levels too high, so such a compound's gap is typically 0.6 to 1.1 eV too narrow, and can close."], "caution": "Some of these results are doubtful; see the notes after them.", "values": {"mean_surface_energy_J_per_m2": null, "ionisation_energy_eV": null, "electron_affinity_eV": null}, "structure": {"cell": {"a": 10.729}, "sites": [["Cu", "4a", 0, 0, 0], ["In", "4c", 0.25, 0.25, 0.25], ["In", "16e", 0.6313, 0.6313, 0.6313], ["S", "16e", 0.3839, 0.3839, 0.3839], ["S", "16e", 0.8732, 0.8732, 0.8732]], "relaxed_in": "r²SCAN", "starting_structure": "a calculated one from the Materials Project", "slab": {"atoms": 42, "thickness_A": 18.6, "surface_cell": {"a": 7.59, "b": 7.59, "gamma": 120.0}}}, "ground_state": {"method": "r²SCAN", "program": "dft", "energy_above_hull_meV_per_atom": 0, "magnetic_order": "none"}, "notes_on_the_results": {"notes": ["As cut, the slab has an electric field inside, from a polar cut or from charge that passes between its sides, and it wasn't relaxed. Another termination of this face needn't have one. Such a field tilts a slab's levels, and makes its energy depend on its thickness. So its figures are unreliable, and none is given as a value.", "The remaining notes are on the crystal's structure and ground state.", "Learned potentials relaxed some other structures of this formula and put them higher, and DFT didn't calculate them, so one may still be lower."], "on_the_method": {"known_error": "None applies, since it gives no value."}}, "run_times": {"this_property": ["The learned potential PET-OMat, first guess at the structure, which DFT may not use (14 atoms): 8 s on 4 vCPUs (AMD EPYC).", "The learned potential PET-OMat, screening and relaxations of candidate slabs, 3 runs (at most 128 atoms): from 59 s (1 face) to 5.6 min (8 faces) on 16 vCPUs, summing to 7.9 min.", "r²SCAN single point, 15 runs: from 19 s (42 atoms, 16 k-points, cell with vacuum) to 86 s (42 atoms, 64 k-points, cell with vacuum) on 16 vCPUs (AMD EPYC), summing to 11 min.", "r²SCAN single point, 7 runs: from 28 s (14 atoms, 96 k-points) to 2.4 min (14 atoms, 704 k-points) on 4 vCPUs (AMD EPYC), summing to 6.5 min.", "r²SCAN relaxation in a fixed cell, 7 runs (cell with vacuum): from 16 s (28 atoms, 9 k-points, 5 steps) to 1.9 min (84 atoms, 6 k-points, 6 steps) on 16 vCPUs (AMD EPYC), summing to 5.2 min.", "r²SCAN single point with band energies, 2 runs (bands at 14 k-points, cell with vacuum): 1.7 min (70 atoms, 12 k-points) and 2.6 min (84 atoms, 8 k-points) on 16 vCPUs (AMD EPYC).", "r²SCAN single point with band energies (14 atoms, 4×4×4 k-mesh, bands at 1 k-point): 11 s on 4 vCPUs (AMD EPYC).", "HSE06 single point with band energies (14 atoms, 4×4×4 k-mesh, bands at 1 k-point): 53 s on 16 vCPUs (AMD EPYC).", "HSE06 single point, 3 runs (cell with vacuum): from 62 s (28 atoms, 9 k-points) to 5.1 min (56 atoms, 6 k-points) on 16 vCPUs (AMD EPYC), summing to 9.4 min.", "Together these used 11 vCPU-hours.", "These runs were for 5 cuts of its faces together."]}}